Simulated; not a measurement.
{"formula": "BaBi4Ti4O15", "space_group": "I4/mmm", "property": "orbital make-up of the electronic states", "method": {"name": "r²SCAN, with Löwdin's projections of the states", "program": "our DFT code", "known_error": "In our tests on 61 crystals, our DFT code and VASP agreed within 0.05 eV on a centre and 1 point on a share nine times in ten, but another choice of orbitals often changes a share by 10 to 60% of itself, and typically moves a centre by 0.1 eV, or by 0.3 for an early metal's d and 0.7 for a metal's p."}, "notes": ["Our DFT code projects the states on free atoms' orbitals, made orthogonal by Löwdin's method, and our own script averages over energy, so counts and shares are approximate.", "A shell's centre is the mean energy of the middle 80% of its filled states, over all its element's atoms, and its marks are the means around their 10% and 90% points. Its count includes its share of the bonds, so a formally empty shell has one too.", "What a shell has below the lowest energy that is counted, as in the 2s bands of N, O and F, is left out, so its count can be short.", "Energies are from the valence-band top, and states are counted down to −12 eV, or −17 for Ba 5p and Bi 6s. A shell may have gaps between its marks, so its centre is a mean and needn't be a level. Weight in a distant band can pull a mark far out, and the centre too.", "The shares of the highest filled and the lowest empty state are means over any states that are degenerate with them. Those within 0.3 eV can differ, since a flatter band nearby can outweigh that state.", "The rest of the states lies in shells that aren't named, such as most elements' outer s, or in no orbital, as between the atoms. Most metals' empty p shells aren't projected on, so their neighbours' counts and shares take in part of that weight.", "The empty d shell of Ba is projected on for the shares, and not for the counts.", "The d shell of Ba is wide enough to take in part of the neighbours' states, so its weight in the filled states can be too high.", "These states are calculated without spin–orbit coupling, which would split Ba 5p and Bi 6p.", "The remaining notes are on the crystal's structure and ground state.", "With spin–orbit coupling a gap in r²SCAN is usually too narrow, so it needn't be nearer the real one than the gap without."], "values": {"filled_shells": {"Ba 5p": {"electrons_per_atom": 5.9, "centre_eV": -10.06, "lower_mark_eV": -10.5, "upper_mark_eV": -7.6}, "Bi 6s": {"electrons_per_atom": 1.8, "centre_eV": -9.14, "lower_mark_eV": -10.7, "upper_mark_eV": -2.2}, "Bi 6p": {"electrons_per_atom": 1.3, "centre_eV": -4.15, "lower_mark_eV": -5.6, "upper_mark_eV": -2.0}, "Ti 3d": {"electrons_per_atom": 2.0, "centre_eV": -3.49, "lower_mark_eV": -5.0, "upper_mark_eV": -1.8}, "O 2p": {"electrons_per_atom": 5.0, "centre_eV": -2.67, "lower_mark_eV": -5.0, "upper_mark_eV": -0.8}}, "shares_within_0.3_eV_of_the_valence_band_top_percent": {"O 2p": 98, "Ba 5d": 1, "the rest": 1}, "shares_within_0.3_eV_of_the_conduction_band_bottom_percent": {"Ti 3d": 81, "Bi 6p": 12, "O 2p": 4, "the rest": 4}, "shares_of_the_highest_filled_state_percent": {"O 2p": 99, "the rest": 1}, "shares_of_the_lowest_empty_state_percent": {"Ti 3d": 100}}, "structure": {"cell": {"a": 3.866, "c": 40.35}, "sites": [["Ba", "2a", 0, 0, 0], ["Bi", "4e", 0, 0, 0.1038], ["Bi", "4e", 0, 0, 0.2192], ["Ti", "4e", 0, 0, 0.3477], ["Ti", "4e", 0, 0, 0.449], ["O", "2b", 0, 0, 0.5], ["O", "4d", 0, 0.5, 0.25], ["O", "4e", 0, 0, 0.3038], ["O", "4e", 0, 0, 0.4017], ["O", "8g", 0, 0.5, 0.0515], ["O", "8g", 0, 0.5, 0.1429]], "relaxed_in": "r²SCAN", "starting_structure": "a calculated one from the Alexandria database"}, "ground_state": {"method": "r²SCAN", "program": "our DFT code", "energy_above_hull_meV_per_atom": 54, "magnetic_order": "none"}, "notes_on_the_results": {"notes": ["The highest energy at which Ba 5p holds most of the states is −9.72 eV, with no empty range between that and the next filled states.", "The remaining notes are on the crystal's structure and ground state.", "Without spin–orbit coupling, a wide gap in r²SCAN of an oxide of Bi is typically within about 10% of the measured edge of absorption."]}, "run_times": {"this_property": ["Our DFT code, r²SCAN single point with density of states, 2 runs (24 atoms, 7×7×7 k-mesh, 15×15×15 k-mesh for the density of states): 57 s to 2.4 min each on 16 vCPUs.", "Of these, the runs added for the analysis of the shells (methods run: r²SCAN) used 38 vCPU-minutes.", "Of these, the runs added for the analysis of the band edges (methods run: r²SCAN) used 15 vCPU-minutes.", "A calculation may also rest on runs that weren't added for it."]}}